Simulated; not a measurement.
{"material": "monolayer WSSe (Se side down) on Sb(0001)", "family": "contacts to monolayer semiconductors", "design": {"channel": "Se-down-WSSe", "contact": "Sb", "face": null}, "system": "monolayer WSSe (Se side down) on Sb(0001)", "channel": "WSSe (Se side down)", "contact": "Sb", "contact_structure": "arsenic type", "contact_face": "(0001)", "method": "One unstrained sheet on a slab of the contact, relaxed in r²SCAN+rVV10 by our DFT code, with 0.1 eV of Gaussian smearing, from a structure that the learned potential PET-MAD had chosen and relaxed. The free sheet's HSE06 band edges, with spin–orbit shifts from r²SCAN in VASP, are placed by the electrostatic potential at the sheet's innermost atoms. The values are the cells' weighted mean.", "check_against_measurements": {"summary": "Against published spectra of 18 monolayers on clean conductors (such as those of Bruix et al.), hole barriers were 0.20 eV off (root mean square, and 0.64 at worst), and the change from one channel to another 0.13 eV off, while three monolayer transistors' electron barriers (Xing et al. and Liu et al.) were 0.16 to 0.63 eV under the calculated ones. The change from one contact to another is much less sure: in those spectra it was 0.23 eV off, no better than predicting no change (0.20), and in devices, mostly of thicker flakes that were calculated as one sheet, it was 0.34 eV off against 0.42, a gain that rests on one laboratory's series, with only 5 of 14 large calculated changes measured at half their size or more. One more measured contact gave no result, as its relaxation didn't settle. A later comparison, with one spectrum each of MoSSe, WSSe, PtTe₂, phosphorene, arsenene and PbI₂ (such as that of Sakano et al.), was worse: their hole barriers were 0.38 eV off (0.73 for phosphorene), and a change of channel 0.41 eV, against 0.73 for predicting none. Beyond those, only the dichalcogenides of Mo and W, PtSe₂, InSe and GaSe were compared. The other properties, the metallic compounds and most of the other contacts weren't.", "properties": {"electron barrier": {"bar": "missed, with an error of 0.23 eV in a change of contact in spectra, against 0.20 for predicting no change, though it met the bar in devices and, over all the spectra, for a change of channel", "least_change_taken_as_resolved": "0.45 eV"}, "hole barrier": {"bar": "missed, with an error of 0.23 eV in a change of contact in spectra, against 0.20 for predicting no change, though it met the bar in devices and, over all the spectra, for a change of channel", "least_change_taken_as_resolved": "0.45 eV"}}, "failed": {"a barrier's change between two contacts, against spectra": "an error in a change of 0.23 eV, against a bar of 0.40 and 0.20 for predicting no change, though it beat that against devices"}}, "limits": "This is an ideal, clean and static contact to an undoped sheet, unlike a metal that is evaporated straight onto one. The free sheet's edges are moved rigidly, which leaves out the contact's screening of the gap and the mixing of their states. Barriers read from transistors can be far lower. Only pure Fe, Co and Ni have spin, and no charge density wave is looked for, though a contact's free top layer can relax into one. The sheet can shift one thin slab's work function by up to about 0.3 eV.", "notes": ["its edges are moved with the potential at its middle, so once carriers enter a band that lies on one side, the barriers can be off by about 0.3 eV"], "definitions": "The electron barrier is the sheet's conduction edge less the Fermi level, and the hole barrier the Fermi level less its valence edge. The spacing is between the two facing planes of atoms. The work of separation parts the two without letting either relax.", "free_sheet": {"structure": "Janus 2H", "lattice_A": [3.233, 3.233], "ionisation_energy_eV": 5.216, "electron_affinity_eV": 3.286}, "values": {"electron_barrier_eV": 0.791, "hole_barrier_eV": 1.139, "work_function_of_slab_underside_eV": 4.177, "vacuum_level_change_on_adding_sheet_eV": 0.625, "rigid_work_of_separation_J_per_m2": 0.251, "spacing_between_outer_planes_A": 3.591}, "cells": [{"contact_thickness": "6 planes", "contact_strains": [-0.0117, -0.0117], "area_A2": 63.36, "weight": 0.5, "values": {"electron_barrier_eV": 0.78, "hole_barrier_eV": 1.15, "work_function_of_slab_underside_eV": 4.164, "vacuum_level_change_on_adding_sheet_eV": 0.627, "rigid_work_of_separation_J_per_m2": 0.249, "spacing_between_outer_planes_A": 3.588}, "largest_force_eV_per_A": 0.006, "structure_from_learned_potential": {"cell_A": [[-1.616, 8.4, 0.0], [-6.466, -5.6, 0.0], [0.0, 0.0, 30.071]], "symbols": ["W", "S", "Se", "W", "S", "Se", "W", "S", "Se", "W", "S", "Se", "W", "S", "Se", "W", "S", "Se", "W", "S", "Se", "Sb", "Sb", "Sb", "Sb", "Sb", "Sb", "Sb", "Sb", "Sb", "Sb", "Sb", "Sb", "Sb", "Sb", "Sb", "Sb", "Sb", "Sb", "Sb", "Sb", "Sb", "Sb", "Sb", "Sb"], "positions_A": [[-7.19, 2.337, 21.531], [-7.184, 4.202, 23.062], [-7.183, 4.208, 19.835], [-8.801, 5.135, 21.538], [-8.804, 7.003, 23.071], [-8.8, 7.004, 19.851], [-5.57, 5.139, 21.529], [-5.569, 7.004, 23.062], [-5.575, 7.011, 19.833], [-7.187, 7.94, 21.54], [-7.188, 9.808, 23.063], [-7.192, 9.803, 19.836], [-2.34, 5.135, 21.538], [-2.34, 7.005, 23.062], [-2.339, 6.993, 19.833], [-3.954, 7.937, 21.529], [-3.955, 9.802, 23.061], [-3.944, 9.805, 19.833], [-5.569, 10.735, 21.53], [-5.574, 12.601, 23.062], [-5.565, 12.598, 19.834], [-0.816, 4.196, 16.332], [-4.036, 1.394, 16.375], [-0.004, -0.0, 16.373], [-3.231, -2.802, 16.376], [-5.657, 3.262, 14.849], [-2.435, 6.073, 14.833], [-4.842, -0.936, 14.838], [-1.62, 1.853, 14.83], [-6.466, 0.933, 12.477], [-3.233, 3.733, 12.477], [-5.658, -3.266, 12.477], [-2.425, -0.467, 12.477], [-3.233, -2.8, 10.949], [-6.466, -5.6, 10.949], [-4.041, 1.4, 10.949], [-7.274, -1.4, 10.949], [-5.658, 3.266, 8.526], [-2.425, 6.066, 8.526], [-4.85, -0.933, 8.526], [-1.616, 1.867, 8.526], [-2.425, -0.467, 7.0], [-5.658, -3.266, 7.0], [-3.233, 3.733, 7.0], [-6.466, 0.933, 7.0]]}, "structure_after_dft": {"cell_A": [[-1.616, 8.4, 0.0], [-6.466, -5.6, 0.0], [0.0, 0.0, 30.071]], "symbols": ["W", "S", "Se", "W", "S", "Se", "W", "S", "Se", "W", "S", "Se", "W", "S", "Se", "W", "S", "Se", "W", "S", "Se", "Sb", "Sb", "Sb", "Sb", "Sb", "Sb", "Sb", "Sb", "Sb", "Sb", "Sb", "Sb", "Sb", "Sb", "Sb", "Sb", "Sb", "Sb", "Sb", "Sb", "Sb", "Sb", "Sb", "Sb"], "positions_A": [[-7.187, 2.34, 21.572], [-7.179, 4.204, 23.105], [-7.183, 4.21, 19.873], [-8.798, 5.136, 21.583], [-8.801, 7.004, 23.116], [-8.799, 7.005, 19.9], [-5.565, 5.139, 21.571], [-5.564, 7.004, 23.106], [-5.573, 7.011, 19.875], [-7.184, 7.941, 21.585], [-7.186, 9.81, 23.106], [-7.192, 9.802, 19.875], [-2.337, 5.136, 21.584], [-2.336, 7.007, 23.106], [-2.338, 6.996, 19.875], [-3.951, 7.938, 21.572], [-3.954, 9.802, 23.105], [-3.944, 9.806, 19.873], [-5.568, 10.735, 21.571], [-5.572, 12.6, 23.105], [-5.563, 12.6, 19.872], [-0.814, 4.199, 16.259], [-4.031, 1.401, 16.3], [-0.003, -0.002, 16.299], [-3.236, -2.798, 16.302], [-5.657, 3.265, 14.771], [-2.436, 6.074, 14.751], [-4.841, -0.929, 14.756], [-1.616, 1.856, 14.745], [-6.466, 0.933, 12.418], [-3.233, 3.733, 12.418], [-5.658, -3.266, 12.418], [-2.425, -0.467, 12.418], [-3.233, -2.8, 10.898], [-6.466, -5.6, 10.898], [-4.041, 1.4, 10.898], [-7.274, -1.4, 10.898], [-5.658, 3.266, 8.551], [-2.425, 6.066, 8.551], [-4.85, -0.933, 8.551], [-1.616, 1.867, 8.551], [-2.425, -0.467, 7.022], [-5.658, -3.266, 7.022], [-3.233, 3.733, 7.022], [-6.466, 0.933, 7.022]]}}, {"contact_thickness": "8 planes", "contact_strains": [-0.0117, -0.0117], "area_A2": 63.36, "weight": 0.5, "values": {"electron_barrier_eV": 0.803, "hole_barrier_eV": 1.127, "work_function_of_slab_underside_eV": 4.19, "vacuum_level_change_on_adding_sheet_eV": 0.624, "rigid_work_of_separation_J_per_m2": 0.253, "spacing_between_outer_planes_A": 3.595}, "largest_force_eV_per_A": 0.009, "structure_from_learned_potential": {"cell_A": [[-1.616, 8.4, 0.0], [-6.466, -5.6, 0.0], [0.0, 0.0, 34.033]], "symbols": ["W", "S", "Se", "W", "S", "Se", "W", "S", "Se", "W", "S", "Se", "W", "S", "Se", "W", "S", "Se", "W", "S", "Se", "Sb", "Sb", "Sb", "Sb", "Sb", "Sb", "Sb", "Sb", "Sb", "Sb", "Sb", "Sb", "Sb", "Sb", "Sb", "Sb", "Sb", "Sb", "Sb", "Sb", "Sb", "Sb", "Sb", "Sb", "Sb", "Sb", "Sb", "Sb", "Sb", "Sb", "Sb", "Sb"], "positions_A": [[-5.67, -3.268, 25.492], [-5.67, -1.403, 27.025], [-5.658, -1.4, 23.797], [-7.285, -0.469, 25.493], [-7.289, 1.397, 27.025], [-7.281, 1.393, 23.798], [-4.051, -0.469, 25.501], [-4.053, 1.399, 27.033], [-4.051, 1.399, 23.814], [-5.672, 2.331, 25.501], [-5.671, 4.2, 27.025], [-5.671, 4.19, 23.796], [-0.82, -0.465, 25.493], [-0.819, 1.4, 27.025], [-0.824, 1.406, 23.796], [-2.437, 2.335, 25.501], [-2.437, 4.202, 27.025], [-2.441, 4.199, 23.798], [-4.056, 5.131, 25.493], [-4.05, 6.997, 27.025], [-4.048, 7.004, 23.798], [-0.809, 4.193, 20.331], [-4.044, 1.397, 20.285], [-0.002, 0.002, 20.332], [-3.241, -2.804, 20.331], [-5.67, 3.271, 18.785], [-2.429, 6.063, 18.804], [-4.856, -0.949, 18.785], [-1.609, 1.866, 18.784], [-6.466, 0.933, 16.444], [-3.233, 3.733, 16.444], [-5.658, -3.266, 16.444], [-2.425, -0.467, 16.444], [-3.233, -2.8, 14.918], [-6.466, -5.6, 14.918], [-4.041, 1.4, 14.918], [-7.274, -1.4, 14.918], [-5.658, 3.266, 12.464], [-2.425, 6.066, 12.464], [-4.85, -0.933, 12.464], [-1.616, 1.867, 12.464], [-2.425, -0.467, 10.938], [-5.658, -3.266, 10.938], [-3.233, 3.733, 10.938], [-6.466, 0.933, 10.938], [-3.233, -2.8, 8.53], [-6.466, -5.6, 8.53], [-4.041, 1.4, 8.53], [-7.274, -1.4, 8.53], [-1.616, 1.867, 7.0], [-4.85, -0.933, 7.0], [-2.425, 6.066, 7.0], [-5.658, 3.266, 7.0]]}, "structure_after_dft": {"cell_A": [[-1.616, 8.4, 0.0], [-6.466, -5.6, 0.0], [0.0, 0.0, 34.033]], "symbols": ["W", "S", "Se", "W", "S", "Se", "W", "S", "Se", "W", "S", "Se", "W", "S", "Se", "W", "S", "Se", "W", "S", "Se", "Sb", "Sb", "Sb", "Sb", "Sb", "Sb", "Sb", "Sb", "Sb", "Sb", "Sb", "Sb", "Sb", "Sb", "Sb", "Sb", "Sb", "Sb", "Sb", "Sb", "Sb", "Sb", "Sb", "Sb", "Sb", "Sb", "Sb", "Sb", "Sb", "Sb", "Sb", "Sb"], "positions_A": [[-5.668, -3.266, 25.506], [-5.67, -1.402, 27.04], [-5.659, -1.398, 23.809], [-7.285, -0.469, 25.506], [-7.288, 1.396, 27.04], [-7.279, 1.396, 23.808], [-4.049, -0.467, 25.518], [-4.051, 1.4, 27.051], [-4.052, 1.4, 23.834], [-5.67, 2.332, 25.518], [-5.669, 4.203, 27.04], [-5.671, 4.192, 23.809], [-0.816, -0.466, 25.506], [-0.815, 1.4, 27.04], [-0.824, 1.407, 23.809], [-2.435, 2.336, 25.518], [-2.437, 4.205, 27.04], [-2.441, 4.198, 23.808], [-4.053, 5.135, 25.506], [-4.045, 6.999, 27.04], [-4.05, 7.007, 23.808], [-0.802, 4.2, 20.228], [-4.04, 1.4, 20.185], [-0.003, 0.006, 20.228], [-3.236, -2.806, 20.228], [-5.667, 3.273, 18.679], [-2.424, 6.067, 18.701], [-4.85, -0.945, 18.68], [-1.605, 1.873, 18.679], [-6.466, 0.933, 16.353], [-3.233, 3.733, 16.353], [-5.658, -3.266, 16.353], [-2.425, -0.467, 16.353], [-3.233, -2.8, 14.83], [-6.466, -5.6, 14.83], [-4.041, 1.4, 14.83], [-7.274, -1.4, 14.83], [-5.658, 3.266, 12.503], [-2.425, 6.066, 12.503], [-4.85, -0.933, 12.503], [-1.616, 1.867, 12.503], [-2.425, -0.467, 10.981], [-5.658, -3.266, 10.981], [-3.233, 3.733, 10.981], [-6.466, 0.933, 10.981], [-3.233, -2.8, 8.648], [-6.466, -5.6, 8.648], [-4.041, 1.4, 8.648], [-7.274, -1.4, 8.648], [-1.616, 1.867, 7.12], [-4.85, -0.933, 7.12], [-2.425, 6.066, 7.12], [-5.658, 3.266, 7.12]]}}], "notes_on_the_results": {"notes": ["the sheet is polar, so its ionisation energy and affinity are those of the side that faces the contact; on the free sheet's far side the vacuum level differs from that side's by +0.71 eV, in r²SCAN"]}, "run_times": ["starting structure from the learned potential PET-MAD, 2 runs (45 to 53 atoms): 33 to 37 s each on 16 vCPUs (AMD EPYC).", "r²SCAN+rVV10 relaxation in our DFT code, 2 runs (45 to 53 atoms): 396 to 492 s each on 16 vCPUs (AMD EPYC, Intel Xeon).", "r²SCAN+rVV10 single point in our DFT code, 2 runs (45 to 53 atoms): 92 to 117 s each on 16 vCPUs (AMD EPYC).", "r²SCAN+rVV10 single points on the whole and its two parts in our DFT code, 2 runs (45 to 53 atoms): 89 to 127 s each on 16 vCPUs (AMD EPYC)."]}